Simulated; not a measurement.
{"material": "HfNi₂Si₂ on α-Ga₂O₃(0001)", "family": "contacts to zinc oxide and gallium oxide", "design": {"semiconductor": "alpha-Ga2O3", "face": "(0001)", "contact": "HfNi2Si2"}, "name": "HfNi₂Si₂ on α-Ga₂O₃(0001)", "semiconductor": "alpha-Ga2O3", "semiconductor_face": "(0001)", "contact": "HfNi2Si2", "contact_structure": "relaxed from COD 1539240", "contact_space_group": "I4/mmm", "spin": "none, so any magnetic order is left out", "terminating_element": null, "segregated_element": null, "method": "Periodic cells of alternating semiconductor and contact, each with two interfaces and its own orientation of the contact, which takes the strain. The learned potential PET-MAD chose each cell's endings and arrangement. Our DFT code then relaxed all but the semiconductor's middle in r²SCAN (PAW, 480 eV). A barrier joins r²SCAN's Fermi level to the bulk's HSE06 band edges through the electrostatic potential in that middle, with spin–orbit coupling in the valence edge. It and the interface energy are means of the cell's two interfaces. The interface energy is against the bulk semiconductor and the strained contact, whose strain energy is the learned potential's, at the chemical potentials given, which are in the middle of any range that is left free, and against the pure element for any added atoms. That with no reservoir has each cell at the potentials that favour it least, of those that the two crystals allow. A relaxation has settled once its forces are under 0.12 eV/Å and the next step promises under 0.03 eV, or once they are under 0.35 eV/Å and two steps have gained under 0.03 eV.", "check_against_measurements": {"summary": "This method failed its comparison with measurements on such contacts. Against published electron barriers of 28 contacts on ZnO and β-Ga₂O₃, it was 0.57 eV off (root mean square), and 0.28 eV too low on average. The difference between two contacts was 0.75 eV off, which is worse than the 0.25 eV of predicting none, as it makes barriers vary with the metal far more than measured ones do. Compounds and interface energies are unchecked. That comparison came before the search was made to favour stoichiometric faces, and a rerun of most of its cases was still worse than predicting none. The calculated gaps of ZnO and β-Ga₂O₃ are only 2.50 and 4.19 eV, against a measured 3.35 (as quoted in Allen's thesis, University of Canterbury, 2008) and 4.88 (as quoted by Mock et al., Physical Review B 96, 245205, 2017), so hole barriers are probably too low. So these values are this method's, and aren't known to be a real contact's.", "properties": {}}, "notes": ["every interface is clean and at 0 K; the search lets the outer 3 to 4 Å of each crystal mix, which for a reactive metal can take up most or all of the contact, as that may be only 11 Å thick", "the search is short and can miss the lowest arrangement, and the barriers have no image lowering or band bending", "the k-mesh is shifted to leave out the zone's centre, so states at a band's very edge aren't sampled; a negative barrier means that the Fermi level lies in the band, and its size is rough", "VASP supplied the band edges' small steps from the k-mesh to the true extrema, and the spin–orbit shift", "in choosing the cells, any more or less O than a stoichiometric face has was priced at whichever end of the semiconductor's range of chemical potentials favours it least"], "caution": "Some of these results are doubtful; see the notes after them.", "electron_barrier_eV": 0.08, "hole_barrier_eV": 4.55, "hse06_band_gap_eV": 4.62, "interface_energy_J_per_m2": -2.03, "interface_energy_with_no_reservoir_J_per_m2": 2.35, "values_are": "means over the cells", "cells_without_a_result": 0, "barrier_standard_error_eV": 0.27, "barrier_standard_error_is": "from the 0.27 eV by which such a contact's cells usually scatter", "chemical_potentials_against_the_elements_eV": {"Ga": -2.59, "O": -1.72, "Hf": -1.29, "Ni": -0.65, "Si": -0.65}, "cells": [{"contact_face": "(001)", "contact_strains_percent": [-1.6, -5.3], "area_angstrom2": 64.5, "formula": "Ga53Hf21Ni30O91Si30", "electron_barrier_eV": 0.08, "hole_barrier_eV": 4.55, "interface_energy_J_per_m2": -2.03, "k_mesh": [6, 2, 1], "largest_force_eV_per_angstrom": 0.141, "relaxation_settled": true, "thickest_mixed_layer_angstrom": 1.1, "contact_atoms": 81, "contact_atoms_over_3.6_angstrom_from_the_semiconductors": 57, "structure_from_the_learned_potential": {"lattice_angstrom": [[4.984, 0.0, 0.0], [-2.492, 12.95, 0.0], [-1.857, 5.463, 38.936]], "species": ["Ni", "Ni", "Ni", "Ni", "Ni", "Ni", "Ni", "Ni", "Ni", "Ni", "Si", "Si", "Si", "Si", "Si", "Hf", "Hf", "Hf", "Hf", "Hf", "O", "O", "O", "O", "O", "O", "O", "O", "O", "Hf", "Ga", "Ga", "Ga", "Ga", "Ga", "O", "O", "O", "O", "O", "O", "O", "O", "O", "Ga", "Ga", "Ga", "Ga", "Ga", "Ga", "O", "O", "O", "O", "O", "O", "O", "O", "O", "Ga", "Ga", "Ga", "Ga", "Ga", "Ga", "O", "O", "O", "O", "O", "O", "O", "O", "O", "Ga", "Ga", "Ga", "Ga", "Ga", "Ga", "O", "O", "O", "O", "O", "O", "O", "O", "O", "Ga", "Ga", "Ga", "Ga", "Ga", "Ga", "O", "O", "O", "O", "O", "O", "O", "O", "O", "Ga", "Ga", "Ga", "Ga", "Ga", "Ga", "O", "O", "O", "O", "O", "O", "O", "O", "O", "Ga", "Ga", "Ga", "Ga", "Ga", "Ga", "O", "O", "O", "O", "O", "O", "O", "O", "O", "Ga", "Ga", "Ga", "Ga", "Ga", "Ga", "O", "O", "O", "O", "O", "O", "O", "O", "O", "Ga", "Ga", "Ga", "Ga", "Ga", "Ga", "O", "O", "O", "O", "O", "O", "O", "O", "O", "Hf", "Hf", "Hf", "O", "Hf", "Hf", "Si", "Si", "Si", "Si", "Si", "Ni", "Ni", "Ni", "Ni", "Ni", "Ni", "Ni", "Ni", "Ni", "Ni", "Si", "Si", "Si", "Si", "Si", "Hf", "Hf", "Hf", "Hf", "Hf", "Si", "Si", "Si", "Si", "Si", "Ni", "Ni", "Ni", "Ni", "Ni", "Ni", "Ni", "Ni", "Ni", "Ni", "Si", "Si", "Si", "Si", "Si", "Hf", "Hf", "Hf", "Hf", "Hf", "Si", "Si", "Si", "Si", "Si"], "cartesian_positions_angstrom": [[-1.631, 10.282, -15.758], [3.384, 5.096, -15.716], [3.434, 2.457, -15.663], [-1.629, 12.83, -15.657], [3.332, 7.756, -15.607], [0.938, 2.488, -15.58], [0.846, 12.806, -15.575], [0.869, 10.285, -15.589], [0.899, 5.096, -15.513], [0.878, 7.745, -15.457], [-0.504, 6.399, -14.293], [2.308, 3.792, -14.251], [-0.5, 11.47, -14.243], [4.634, 1.146, -14.246], [2.225, 9.156, -14.18], [2.121, 1.146, -13.278], [-0.196, 3.641, -13.122], [1.919, 6.432, -13.044], [1.906, 11.697, -12.822], [-0.254, 8.909, -12.538], [0.82, 4.907, -11.92], [0.952, 7.61, -11.776], [3.094, 0.042, -11.609], [1.493, 2.238, -11.615], [0.796, 10.361, -11.421], [3.123, 6.021, -11.407], [-1.74, 11.443, -11.324], [3.952, 3.015, -11.214], [-1.642, 8.64, -11.173], [2.361, 4.305, -10.81], [2.571, 1.337, -10.355], [2.401, 10.046, -10.307], [-0.145, 11.494, -10.076], [2.679, 7.216, -9.91], [-0.09, 2.924, -9.561], [1.678, 5.625, -9.198], [1.728, 2.94, -9.19], [1.667, 0.157, -9.141], [1.593, 11.423, -9.089], [1.726, 8.722, -9.058], [3.964, 1.406, -9.016], [4.027, 4.432, -9.012], [-1.01, 10.145, -8.987], [-0.745, 7.151, -8.925], [2.465, 12.86, -8.199], [0.009, 8.675, -8.174], [2.461, 4.399, -7.901], [-0.032, 5.822, -7.793], [2.507, 10.047, -7.536], [2.495, 1.375, -7.443], [0.716, 1.359, -6.879], [0.868, 4.345, -6.843], [0.788, 7.303, -6.799], [-1.738, 11.665, -6.791], [0.768, 9.945, -6.78], [0.981, 12.903, -6.771], [3.216, 2.968, -6.751], [-1.505, 8.653, -6.718], [3.269, 5.626, -6.676], [2.479, 7.208, -5.914], [-0.006, 11.47, -5.895], [-0.001, 2.903, -5.906], [2.516, 4.351, -5.19], [-0.005, 8.601, -5.317], [4.975, -0.015, -5.304], [-0.732, 4.168, -4.492], [1.715, 5.887, -4.494], [-0.986, 7.18, -4.5], [1.728, 8.508, -4.512], [-0.758, 10.208, -4.52], [1.512, 11.505, -4.516], [-0.754, 12.848, -4.551], [4.227, 1.566, -4.542], [1.52, 2.876, -4.541], [0.0, 5.755, -3.657], [2.492, 10.072, -3.657], [2.492, 1.439, -3.657], [2.492, 7.194, -3.064], [0.0, 11.511, -3.064], [0.0, 2.878, -3.064], [3.249, 8.761, -2.24], [0.757, 7.066, -2.24], [3.471, 5.755, -2.24], [3.249, 0.128, -2.24], [-1.736, 11.382, -2.24], [0.979, 10.072, -2.24], [0.757, 4.445, -2.24], [3.249, 2.75, -2.24], [0.979, 1.439, -2.24], [0.0, 8.633, -1.417], [0.0, 0.0, -1.417], [2.492, 4.316, -1.417], [0.0, 5.755, -0.823], [2.492, 10.072, -0.823], [2.492, 1.439, -0.823], [1.736, 5.627, 0.0], [-0.757, 7.322, 0.0], [1.513, 8.633, 0.0], [-0.757, 9.944, 0.0], [1.736, 11.639, 0.0], [-0.979, 12.95, 0.0], [4.228, 1.311, 0.0], [1.736, 3.006, 0.0], [4.005, 4.316, 0.0], [2.492, 7.194, 0.823], [0.0, 11.511, 0.823], [0.0, 2.878, 0.823], [0.0, 8.633, 1.417], [2.492, 12.95, 1.417], [2.492, 4.316, 1.417], [0.757, 10.2, 2.24], [3.249, 8.505, 2.24], [0.979, 7.194, 2.24], [0.757, 1.567, 2.24], [0.757, 12.821, 2.24], [-1.513, 11.511, 2.24], [3.249, 5.884, 2.24], [0.757, 4.188, 2.24], [3.471, 2.878, 2.24], [2.492, 10.072, 3.064], [2.492, 1.439, 3.064], [0.0, 5.755, 3.064], [2.492, 7.194, 3.657], [0.0, 11.511, 3.657], [0.0, 2.878, 3.657], [-0.758, 7.054, 4.534], [1.731, 8.743, 4.544], [-0.981, 10.109, 4.485], [1.737, 11.375, 4.533], [1.739, 0.123, 4.512], [4.001, 1.435, 4.515], [1.718, 2.724, 4.498], [-0.746, 4.436, 4.513], [1.529, 5.756, 4.553], [-0.016, 8.674, 5.248], [2.499, 12.964, 5.276], [2.493, 4.254, 5.293], [2.48, 10.176, 5.942], [2.498, 1.38, 5.929], [0.014, 5.688, 5.903], [-1.474, 8.705, 6.599], [3.219, 2.977, 6.721], [3.24, 5.582, 6.742], [0.953, 12.854, 6.762], [0.758, 1.326, 6.767], [-1.636, 11.635, 6.832], [0.974, 4.286, 6.815], [0.709, 7.253, 6.872], [0.824, 9.897, 6.9], [2.518, 7.23, 7.154], [-0.062, 2.837, 7.638], [0.078, 11.457, 7.855], [4.989, 0.006, 8.028], [2.493, 4.279, 8.131], [-0.13, 8.592, 8.14], [3.4, 7.512, 8.76], [4.057, 1.462, 8.867], [4.18, 4.064, 8.938], [1.678, 11.645, 9.152], [1.51, 2.872, 9.163], [-0.601, 10.201, 9.182], [-0.937, 12.907, 9.251], [1.737, 5.415, 9.492], [0.997, 8.181, 9.63], [2.609, 1.469, 10.162], [2.503, 6.994, 10.443], [0.377, 4.17, 10.532], [-0.56, 6.114, 10.69], [-2.141, 11.84, 10.779], [0.304, 9.575, 10.939], [0.115, 1.524, 11.905], [2.814, 9.378, 11.994], [2.885, 3.9, 12.012], [0.349, 12.016, 12.034], [0.047, 6.558, 12.176], [1.472, 7.951, 13.151], [1.508, 5.282, 13.202], [1.492, 2.742, 13.295], [1.478, 0.27, 13.294], [-1.033, 8.004, 13.381], [4.021, 0.264, 13.471], [-0.927, 10.653, 13.394], [1.548, 10.63, 13.402], [4.027, 2.737, 13.534], [3.955, 5.237, 13.562], [2.686, 1.493, 14.766], [-2.177, 11.904, 14.746], [2.66, 6.667, 14.648], [0.368, 4.055, 14.761], [0.311, 9.249, 14.659], [2.799, 4.071, 15.92], [0.236, 1.488, 15.939], [2.788, 9.278, 15.82], [0.215, 6.672, 15.824], [0.297, 11.841, 15.868], [2.747, 1.47, 17.05], [-2.21, 11.838, 17.03], [2.731, 6.691, 16.962], [0.281, 4.089, 17.042], [0.29, 9.26, 16.968], [4.006, 2.782, 18.363], [1.515, 0.17, 18.382], [-0.973, 7.974, 18.309], [1.512, 5.407, 18.34], [1.523, 10.539, 18.36], [1.511, 2.781, 18.366], [4.006, 0.168, 18.376], [1.521, 7.979, 18.342], [-0.987, 5.408, 18.329], [-0.956, 10.539, 18.346], [2.75, 4.101, 19.659], [0.27, 1.478, 19.694], [2.791, 9.253, 19.694], [0.265, 6.689, 19.685], [0.264, 11.83, 19.724], [2.766, 6.675, 20.833], [0.241, 4.08, 20.801], [-2.246, 11.84, 20.866], [0.311, 9.259, 20.851], [2.774, 1.497, 20.821], [2.705, 4.093, 21.936], [0.309, 1.466, 21.98], [2.833, 9.253, 21.99], [0.28, 6.646, 21.979], [0.213, 11.897, 22.025]]}, "structure_relaxed_in_r2scan": {"lattice_angstrom": [[4.984, 0.0, 0.0], [-2.492, 12.95, 0.0], [-1.715, 5.444, 38.853]], "species": ["Ni", "Ni", "Ni", "Ni", "Ni", "Ni", "Ni", "Ni", "Ni", "Ni", "Si", "Si", "Si", "Si", "Si", "Hf", "Hf", "Hf", "Hf", "Hf", "O", "O", "O", "O", "O", "O", "O", "O", "O", "Hf", "Ga", "Ga", "Ga", "Ga", "Ga", "O", "O", "O", "O", "O", "O", "O", "O", "O", "Ga", "Ga", "Ga", "Ga", "Ga", "Ga", "O", "O", "O", "O", "O", "O", "O", "O", "O", "Ga", "Ga", "Ga", "Ga", "Ga", "Ga", "O", "O", "O", "O", "O", "O", "O", "O", "O", "Ga", "Ga", "Ga", "Ga", "Ga", "Ga", "O", "O", "O", "O", "O", "O", "O", "O", "O", "Ga", "Ga", "Ga", "Ga", "Ga", "Ga", "O", "O", "O", "O", "O", "O", "O", "O", "O", "Ga", "Ga", "Ga", "Ga", "Ga", "Ga", "O", "O", "O", "O", "O", "O", "O", "O", "O", "Ga", "Ga", "Ga", "Ga", "Ga", "Ga", "O", "O", "O", "O", "O", "O", "O", "O", "O", "Ga", "Ga", "Ga", "Ga", "Ga", "Ga", "O", "O", "O", "O", "O", "O", "O", "O", "O", "Ga", "Ga", "Ga", "Ga", "Ga", "Ga", "O", "O", "O", "O", "O", "O", "O", "O", "O", "Hf", "Hf", "Hf", "O", "Hf", "Hf", "Si", "Si", "Si", "Si", "Si", "Ni", "Ni", "Ni", "Ni", "Ni", "Ni", "Ni", "Ni", "Ni", "Ni", "Si", "Si", "Si", "Si", "Si", "Hf", "Hf", "Hf", "Hf", "Hf", "Si", "Si", "Si", "Si", "Si", "Ni", "Ni", "Ni", "Ni", "Ni", "Ni", "Ni", "Ni", "Ni", "Ni", "Si", "Si", "Si", "Si", "Si", "Hf", "Hf", "Hf", "Hf", "Hf", "Si", "Si", "Si", "Si", "Si"], "cartesian_positions_angstrom": [[-1.728, 10.328, -15.679], [3.269, 5.051, -15.604], [3.285, 2.43, -15.602], [-1.752, 12.857, -15.576], [3.241, 7.766, -15.456], [0.778, 2.45, -15.537], [0.736, 12.831, -15.512], [0.773, 10.308, -15.522], [0.789, 5.063, -15.484], [0.796, 7.777, -15.346], [-0.571, 6.377, -14.228], [2.103, 3.715, -14.189], [-0.574, 11.509, -14.174], [4.491, 1.166, -14.108], [2.157, 9.189, -14.099], [1.966, 1.123, -13.131], [-0.417, 3.77, -13.137], [1.813, 6.331, -13.013], [1.882, 11.669, -12.799], [-0.185, 8.868, -12.475], [0.756, 4.8, -11.809], [0.992, 7.564, -11.656], [3.054, -0.019, -11.485], [1.317, 2.139, -11.332], [0.788, 10.337, -11.339], [3.103, 5.978, -11.365], [-1.768, 11.476, -11.238], [3.812, 2.941, -11.19], [-1.61, 8.642, -11.114], [2.324, 4.302, -10.736], [2.656, 1.35, -10.293], [2.414, 10.051, -10.28], [-0.143, 11.523, -10.081], [2.694, 7.231, -9.934], [0.016, 2.84, -9.714], [1.724, 5.639, -9.102], [1.787, 2.942, -9.04], [1.728, 0.182, -9.018], [1.616, 11.394, -8.995], [1.751, 8.725, -9.009], [4.046, 1.402, -8.972], [4.149, 4.357, -8.974], [-0.98, 10.154, -8.947], [-0.742, 7.14, -8.899], [2.492, 12.853, -8.174], [0.016, 8.671, -8.183], [2.561, 4.365, -7.882], [0.055, 5.786, -7.851], [2.508, 10.053, -7.544], [2.498, 1.374, -7.454], [0.746, 1.336, -6.772], [0.964, 4.355, -6.743], [0.804, 7.289, -6.773], [-1.733, 11.657, -6.738], [0.78, 9.93, -6.73], [0.991, 12.918, -6.717], [3.244, 2.942, -6.686], [-1.496, 8.658, -6.694], [3.326, 5.612, -6.653], [2.509, 7.192, -5.937], [0.003, 11.471, -5.896], [0.022, 2.909, -5.901], [2.503, 4.351, -5.212], [0.016, 8.599, -5.332], [4.984, -0.002, -5.302], [-0.743, 4.172, -4.463], [1.734, 5.891, -4.455], [-0.974, 7.19, -4.476], [1.739, 8.502, -4.483], [-0.747, 10.202, -4.488], [1.518, 11.512, -4.484], [-0.754, 12.833, -4.5], [4.236, 1.564, -4.486], [1.519, 2.884, -4.486], [0.0, 5.755, -3.657], [2.492, 10.072, -3.657], [2.492, 1.439, -3.657], [2.492, 7.194, -3.064], [0.0, 11.511, -3.064], [0.0, 2.878, -3.064], [3.249, 8.761, -2.24], [0.757, 7.066, -2.24], [3.471, 5.755, -2.24], [3.249, 0.128, -2.24], [-1.736, 11.382, -2.24], [0.979, 10.072, -2.24], [0.757, 4.445, -2.24], [3.249, 2.75, -2.24], [0.979, 1.439, -2.24], [0.0, 8.633, -1.417], [0.0, 0.0, -1.417], [2.492, 4.316, -1.417], [0.0, 5.755, -0.823], [2.492, 10.072, -0.823], [2.492, 1.439, -0.823], [1.736, 5.627, 0.0], [-0.757, 7.322, 0.0], [1.513, 8.633, 0.0], [-0.757, 9.944, 0.0], [1.736, 11.639, 0.0], [-0.979, 12.95, 0.0], [4.228, 1.311, 0.0], [1.736, 3.006, 0.0], [4.005, 4.316, 0.0], [2.492, 7.194, 0.823], [0.0, 11.511, 0.823], [0.0, 2.878, 0.823], [0.0, 8.633, 1.417], [2.492, 12.95, 1.417], [2.492, 4.316, 1.417], [0.757, 10.2, 2.24], [3.249, 8.505, 2.24], [0.979, 7.194, 2.24], [0.757, 1.567, 2.24], [0.757, 12.821, 2.24], [-1.513, 11.511, 2.24], [3.249, 5.884, 2.24], [0.757, 4.188, 2.24], [3.471, 2.878, 2.24], [2.492, 10.072, 3.064], [2.492, 1.439, 3.064], [0.0, 5.755, 3.064], [2.492, 7.194, 3.657], [0.0, 11.511, 3.657], [0.0, 2.878, 3.657], [-0.759, 7.066, 4.504], [1.721, 8.752, 4.504], [-0.98, 10.099, 4.454], [1.74, 11.374, 4.495], [1.737, 0.134, 4.466], [4.003, 1.43, 4.471], [1.726, 2.74, 4.459], [-0.755, 4.446, 4.482], [1.516, 5.754, 4.508], [-0.016, 8.68, 5.271], [2.505, 12.961, 5.273], [2.482, 4.267, 5.298], [2.461, 10.186, 5.95], [2.502, 1.394, 5.921], [0.003, 5.698, 5.907], [-1.508, 8.716, 6.59], [3.23, 2.993, 6.677], [3.224, 5.605, 6.705], [0.957, 12.873, 6.692], [0.751, 1.346, 6.705], [-1.641, 11.66, 6.751], [0.978, 4.294, 6.765], [0.699, 7.284, 6.814], [0.776, 9.914, 6.858], [2.495, 7.239, 7.182], [-0.054, 2.842, 7.648], [0.08, 11.504, 7.87], [4.985, 0.041, 7.989], [2.494, 4.264, 8.127], [-0.166, 8.638, 8.157], [3.409, 7.507, 8.75], [4.036, 1.475, 8.808], [4.188, 4.093, 8.889], [1.705, 11.624, 9.014], [1.496, 2.854, 9.084], [-0.639, 10.249, 9.206], [-0.887, 12.892, 9.106], [1.708, 5.416, 9.433], [1.008, 8.194, 9.567], [2.6, 1.458, 10.17], [2.484, 6.962, 10.427], [0.377, 4.148, 10.522], [-0.574, 6.107, 10.677], [-1.99, 11.69, 10.612], [0.335, 9.498, 10.994], [0.176, 1.414, 11.835], [2.824, 9.353, 11.98], [2.853, 3.842, 11.953], [0.424, 11.988, 11.967], [0.082, 6.566, 12.144], [1.495, 7.935, 13.163], [1.522, 5.251, 13.131], [1.507, 2.68, 13.295], [1.536, 0.218, 13.272], [-1.009, 7.995, 13.341], [4.072, 0.22, 13.443], [-0.899, 10.638, 13.356], [1.572, 10.609, 13.406], [4.055, 2.69, 13.434], [3.962, 5.198, 13.473], [2.747, 1.456, 14.727], [-2.142, 11.876, 14.73], [2.703, 6.627, 14.603], [0.357, 4.032, 14.695], [0.317, 9.235, 14.643], [2.796, 4.04, 15.84], [0.285, 1.468, 15.877], [2.795, 9.247, 15.805], [0.259, 6.644, 15.782], [0.322, 11.829, 15.838], [2.786, 1.452, 17.023], [-2.182, 11.82, 17.021], [2.755, 6.66, 16.93], [0.294, 4.061, 16.994], [0.307, 9.244, 16.961], [4.038, 2.759, 18.347], [1.549, 0.158, 18.374], [-0.96, 7.948, 18.279], [1.531, 5.374, 18.304], [1.544, 10.528, 18.352], [1.536, 2.763, 18.334], [4.039, 0.16, 18.363], [1.543, 7.953, 18.314], [-0.967, 5.378, 18.282], [-0.928, 10.529, 18.341], [2.78, 4.08, 19.635], [0.304, 1.463, 19.694], [2.804, 9.236, 19.668], [0.28, 6.66, 19.645], [0.302, 11.82, 19.725], [2.776, 6.65, 20.792], [0.278, 4.056, 20.805], [-2.195, 11.83, 20.899], [0.309, 9.241, 20.834], [2.803, 1.471, 20.849], [2.743, 4.091, 21.921], [0.334, 1.45, 21.998], [2.828, 9.216, 21.972], [0.29, 6.621, 21.943], [0.275, 11.882, 22.052]]}}], "notes_on_the_results": {"notes": ["in cell 1 one or more of the contact's atoms have at least four O neighbours, as in their oxide, which the mixed layer's thickness can miss; the barrier is that of this reacted interface", "in cell 1 the two interfaces together hold much more O than the semiconductor's formula gives, as the search could add and remove atoms; a real contact with less O to draw on could have another barrier", "at electron barriers under 0.27 eV the Fermi level is inside r²SCAN's own conduction band, whose electrons may hold the barrier up", "a negative interface energy may mean that the two crystals gain by reacting, or may come from where a free chemical potential was put in its range. The barrier is that of the arrangements found, and another search could give a different one", "the search could add or remove atoms at the chemical potentials given, as if from a reservoir, and the interface energy includes what that gained; had the two crystals been their only source, with pure elements left over, the same cells would give 2.35 J/m², or less if those elements reacted in turn"]}, "run_times": ["structure search with the learned potential PET-MAD (225 atoms): 885 s on 16 vCPUs (AMD EPYC).", "r²SCAN relaxation in our DFT code (225 atoms): 1,460 s on 16 vCPUs (Intel Xeon).", "r²SCAN single point in our DFT code (225 atoms): 2,625 s on 16 vCPUs (Intel Xeon)."]}